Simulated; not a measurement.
{"formula": "CuAlS2", "space_group": "I-42d", "property": "an insulator's quasiparticle gap, as photoemission measures it", "method": {"name": "G₀W₀, starting from the crystal as relaxed in r²SCAN", "program": "dft", "settings": {"start": "HSE06"}, "as_run": ["G₀W₀ from HSE06, by the DFT code, on the structure that r²SCAN relaxed in the DFT code, with the screening's full dependence on frequency and without spin–orbit coupling or phonons."], "by_quantity": ["band gap, least direct gap: G₀W₀ from HSE06"], "in_general": "One step of many-body perturbation theory corrects a starting functional's band edges for screened exchange and correlation. Excitons, phonons and spin–orbit coupling, which usually lower absorption edges, are left out. Started from r²SCAN it averaged 0.1 eV above 24 simple solids' measured gaps, and started from HSE06 0.3, scattering by 0.2. Those tests extrapolated the basis, where this calculation takes the DFT code's correction for it, and their errors needn't hold where compact d or f levels form a band edge. The DFT code calculates the quasiparticle levels. Our own scripts extrapolate them in k-points, apply the DFT code's correction for the incomplete basis, interpolate the corrections onto the crystal's denser bands, and for heavy atoms may estimate spin–orbit coupling from its effect in r²SCAN."}, "notes": ["G₀W₀ from HSE06, by the DFT code, on the structure that r²SCAN relaxed in the DFT code, with the screening's full dependence on frequency and without spin–orbit coupling or phonons."], "caution": "Some of these results are doubtful; see the notes after them.", "values": {"band_gap_by_G₀W₀_from_HSE06_in_eV": 3.71, "least_direct_gap_by_G₀W₀_from_HSE06_in_eV": 3.71, "excess_of_the_least_direct_gap_over_the_band_gap_by_G₀W₀_from_HSE06_in_eV": 0}, "structure": {"cell": {"a": 5.294, "c": 10.478}, "sites": [["Cu", "4a", 0, 0, 0], ["Al", "4b", 0, 0, 0.5], ["S", "8d", 0.2568, 0.25, 0.125]], "relaxed_in": "r²SCAN", "starting_structure": "a measured one from the Crystallography Open Database"}, "notes_on_the_results": {"notes": ["Band gap by G₀W₀: 3.71 eV, direct, at Γ.", "In HSE06, G₀W₀'s two edge states lie 3.16 eV apart. With bare exact exchange in place of HSE06's exchange and correlation they would lie 11.5 eV apart, so screening takes back 7.7 eV. The quasiparticles' weights Z are 0.76 at the top and 0.82 at the bottom.", "Convergence: 32 k-points, with the screening and the empty bands cut off at 100 eV, give an unconverged 3.18 eV between the final edge states. Extrapolating the mesh, from 16 and 32 points, changes that by +0.05 eV. The DFT code's own correction for the incomplete basis, taken from two further runs on that finer mesh, one without it and one with it and with the program's own choice of bands and screening cutoff, changes those states' separation by +0.48 eV. The numerical error is about ±0.25 eV, mostly from the basis. That error's share from the basis isn't measured for this crystal, but is taken as 40% of the correction, and at least 0.25 eV.", "The compact d levels of Cu converge very slowly with the basis in GW, so where they form a band edge, the gap rests on the DFT code's correction for that basis, and may be off by a few tenths of an eV. Spin–orbit coupling changes r²SCAN's gap by under 0.02 eV."], "on_the_method": {"caveats": ["The compact d levels of Cu converge very slowly with the basis in GW, so where they form a band edge, the gap rests on the DFT code's correction for that basis, and may be off by a few tenths of an eV.", "The numerical error is about ±0.25 eV, mostly from the basis. That error's share from the basis isn't measured for this crystal, but is taken as 40% of the correction, and at least 0.25 eV."], "uncertainty_of_the_calculation": {"band gap": "0.25 eV"}}}, "run_times": {"this_calculation": ["G₀W₀@HSE06 quasiparticle energies with their ground state, 2 runs (8 atoms, 367 bands, 100 eV screening cutoff): 3.6 min (16 k-points) and 6.8 min (32 k-points) on 4 vCPUs (Intel Xeon).", "G₀W₀@HSE06 quasiparticle energies without the basis correction, with their ground state (8 atoms, 32 k-points, 367 bands, 100 eV screening cutoff): 50 s on 4 vCPUs (Intel Xeon).", "G₀W₀@HSE06 quasiparticle energies with the basis correction, with their ground state (8 atoms, 32 k-points, 237 bands, 101 eV screening cutoff): 52 s on 4 vCPUs (Intel Xeon).", "r²SCAN single point with band energies, 2 runs (8 atoms, 75 k-points): 4 s (bands at 6 k-points) and 5 s (bands at 1 k-point) on 4 vCPUs.", "r²SCAN+SOC single point with band energies (8 atoms, 75 k-points, with a search for the band edges over many further k-points): 17 s on 16 vCPUs (AMD EPYC).", "Together these used 53 vCPU-minutes."]}}